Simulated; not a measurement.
{"formula": "Y2Ir3ZnGa4", "space_group": "P-4m2", "property": "Mössbauer parameters", "of": {"nucleus": "193Ir"}, "method": {"name": "r²SCAN", "program": "dft", "known_error": "These runs use's own PAW data, which differ from the ground state's."}, "notes": ["Spin–orbit coupling is left out, which can move the gradients at and beside Ir. In our tests it moved some heavy elements' by next to nothing, and Bi's in Bi₂Se₃ by over half."], "values": {"sites": {"Ir1": {"isomer_shift_mm_per_s": 0.14, "quadrupole_splitting_mm_per_s": -2.57, "Vzz_1e21_V_per_m2": -16.7, "asymmetry": 0, "Vzz_axis": "along c"}, "Ir2": {"isomer_shift_mm_per_s": 1.17, "quadrupole_splitting_mm_per_s": -2.36, "Vzz_1e21_V_per_m2": -15.3, "asymmetry": 0.09, "Vzz_axis": "along c (towards a neighbouring Ga)"}}, "mean_isomer_shift_mm_per_s": 0.82}, "structure": {"cell": {"a": 4.013, "c": 11.086}, "sites": [["Y", "2g", 0, 0.5, 0.2565], ["Ir", "1a", 0, 0, 0], ["Ir", "2g", 0, 0.5, 0.6391], ["Zn", "1b", 0.5, 0.5, 0], ["Ga", "1c", 0.5, 0.5, 0.5], ["Ga", "1d", 0, 0, 0.5], ["Ga", "2g", 0, 0.5, 0.8636]], "relaxed_in": "r²SCAN", "starting_structure": "a calculated one from the Alexandria database"}, "ground_state": {"method": "r²SCAN", "program": "dft", "energy_above_hull_meV_per_atom": 80, "magnetic_order": "none"}, "notes_on_the_results": {"notes": ["The parameters are for atoms at rest. Velocities are for the γ ray of 73 keV. The splitting has the sign of eQVzz, for the ground level's tabulated quadrupole moment Q of +751 mb (Stone, IAEA, INDC(NDS)-0833, 2021). A site's number counts its element's sites in the structure's order.", "By Löwdin's projections in the DFT code, Ir1's d orbitals hold 8.20 electrons, and dxy + dx²−y² − (dxz + dyz)/2 − dz² is −0.02, with z along the axis of Vzz; Ir2's d orbitals hold 8.20 electrons, and dxy + dx²−y² − (dxz + dyz)/2 − dz² is +0.06, with z along the axis of Vzz. These counts move charge from anions to cations, so they compare only between sites with like neighbours, and to about 0.03 electron. A positive imbalance makes Vzz more positive, but uneven p orbitals, which aren't counted, often outweigh it.", "The isomer shift is against Ir metal, from the density at the nucleus by a straight line that is fitted to the measured shifts of 7 sites. So few sites make the known error itself unsure, and five of them are complex ions, which we calculated in salts of our own choice."]}, "run_times": {"this_property": ["r²SCAN single point with electric field gradients (10 atoms, 2,250 k-points): 2.7 min on 4 vCPUs (Intel Xeon).", "r²SCAN single point with electric field gradients on a coarser k-mesh as a check (10 atoms, 968 k-points): 54 s on 4 vCPUs (Intel Xeon).", "r²SCAN single point (10 atoms, 486 k-points): 43 s on 4 vCPUs (AMD EPYC).", "Together these used 17 vCPU-minutes."]}}